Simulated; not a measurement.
{"formula": "ScB2", "space_group": "P6/mmm", "property": "vacancy", "of": {"defect": "B vacancy", "charge": 0}, "method": {"name": "r²SCAN supercell, relaxed in a fixed cell", "program": "dft", "known_error": "In 25 pure metals the vacancy's energy was 0.3 eV from the measured one on average and up to 1.1 eV off; no alloy or metallic compound was checked, and of magnetic compounds only two oxides, whose O vacancies were 0.3 and 0.9 eV too high."}, "notes": ["It is in a supercell of 81 atoms that repeats every 9.4 Å.", "In the compound the chemical potential of B is at most its element's, and wherever it is lower, the vacancy costs less by as much."], "structure": {"cell": {"a": 3.142, "c": 3.526}, "sites": [["Sc", "1a", 0, 0, 0], ["B", "2d", "1/3", "2/3", 0.5]], "relaxed_in": "r²SCAN", "starting_structure": "a measured one from the Crystallography Open Database"}, "values": {"formation_energy_with_its_atom_put_in_its_element_eV": 3.45, "the_same_with_no_atom_moved_eV": 4.11, "element_as": "α-rhombohedral B (space group R-3m)", "change_of_net_moment_muB": 0.0}, "ground_state": {"method": "r²SCAN", "program": "dft", "energy_above_hull_meV_per_atom": 0, "magnetic_order": "none"}, "notes_on_the_results": {"notes": ["Relaxing moves the nearest atoms: 3 B by 0.20 Å outwards on average.", "A learned potential (PET-OMat) gave DFT its first guess, and found no other low minimum by pushing the atoms around this vacancy."]}, "run_times": {"this_property": ["The learned potential PET-OMat, relaxations of a supercell with a vacancy (80 atoms, 1 defect position): 27 s on 16 vCPUs (AMD EPYC).", "r²SCAN relaxation in a fixed cell, 2 runs (3×3×3 k-mesh, 4 steps): 55 s (81 atoms) and 2.0 min (80 atoms) on 16 vCPUs (AMD EPYC).", "r²SCAN single point, 4 runs (80 atoms): from 13 s (3×3×3 k-mesh) to 2.1 min (3×3×3 k-mesh, spin-polarised) on 16 vCPUs (AMD EPYC), summing to 4.5 min.", "r²SCAN single point, 2 runs (3 atoms): 2 s (9×9×9 k-mesh) and 4 s (18×18×18 k-mesh) on 4 vCPUs (AMD EPYC).", "Together these used 2.1 vCPU-hours.", "Its runs, timed or not, include those on the perfect crystal, but not any shared ones behind its element's energy."]}}